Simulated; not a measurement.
{"series": "ZrO2 with n Ge on cation sites, in a cell of 32 formula units, as a (001) film at 0% strain", "what_changes": "the number n", "about": "These values are gathered from the members' own records, and the series may have further members that aren't given here. A pair of members is compared in the methods that have both. The methods disagree on it if two put it in opposite orders, each by more than any stated margin, and it's otherwise too close to tell if one is within that margin. Signs are counted likewise. A percentage is null where the mean size is within the margin. Agreement between methods doesn't show that they're right.", "quantities": [{"quantity": "the monoclinic (P2₁/c) phase's energy over that of the polar phase in the film's named orientation, in meV per formula unit", "methods_and_checks": ["DFT, from structures that the learned potential PET-MAD proposed. Each semilocal functional has its own relaxations, and any other method is a single point on those of r²SCAN+rVV10. A film is a bulk cell, strained from its own composition's stress-free polar phase. This phase takes its lowest orientation on that plane in r²SCAN+rVV10, while the polar one that it's set against isn't turned. The other methods mostly keep that orientation, which needn't be their lowest. The nearest checks against measurements follow, for r²SCAN+rVV10. The tetragonal phase's energy over the monoclinic's at 0 K, against the heats of that change in hot HfO2 and ZrO2: 28% too high on 2 values (mark 30%); the change is 98% off. This missed our marks. Whether the dopants with which one lab found a high remanent polarisation (Y, La, Sr, Ba, Nd, Sm and Er) favour polar over monoclinic HfO2, at 6.25%, more than those with a low one (Al, Ga, In, Mg, Co and Ni): 42 of 42 pairs go the right way. This met our marks. The order within either group wasn't tested. Which way HfO2's phases move with more Y, Sr, Ba, Mg or Ce, against experiment: 5 of 6 go the right way. This met our marks. The wrong one is Mg's."], "members": [{"member": "n = 0 (Zr32O64)", "r²SCAN+rVV10": -30.3, "r²SCAN": -43.7, "PBEsol": -47.5, "LDA": -35.6, "HSE06": -52.7, "RPA@r²SCAN": -34.1}, {"member": "n = 2 (Zr30Ge2O64)", "r²SCAN+rVV10": -10.5, "r²SCAN": -19.2, "PBEsol": -30.6, "LDA": -23.2, "HSE06": -29.1}], "agreement": {"margin": 2.0, "all methods": {"on_each_member's_sign": {"agree": 2, "disagree": 0}, "on_each_pair's_order": {"agree": 1, "disagree": 0}}, "r²SCAN against r²SCAN+rVV10": {"on_each_member's_sign": {"agree": 2, "disagree": 0}, "on_each_pair's_order": {"agree": 1, "disagree": 0}, "mean_difference": -11.1, "mean_absolute_difference_as_percent_of_the_mean_size": 54.2, "mean_absolute_difference_in_changes_between_members_as_percent_of_their_mean_size": 23.7}, "PBEsol against r²SCAN+rVV10": {"on_each_member's_sign": {"agree": 2, "disagree": 0}, "on_each_pair's_order": {"agree": 1, "disagree": 0}, "mean_difference": -18.6, "mean_absolute_difference_as_percent_of_the_mean_size": 91.4, "mean_absolute_difference_in_changes_between_members_as_percent_of_their_mean_size": 14.6}, "LDA against r²SCAN+rVV10": {"on_each_member's_sign": {"agree": 2, "disagree": 0}, "on_each_pair's_order": {"agree": 1, "disagree": 0}, "mean_difference": -9.0, "mean_absolute_difference_as_percent_of_the_mean_size": 44.1, "mean_absolute_difference_in_changes_between_members_as_percent_of_their_mean_size": 37.4}, "HSE06 against r²SCAN+rVV10": {"on_each_member's_sign": {"agree": 2, "disagree": 0}, "on_each_pair's_order": {"agree": 1, "disagree": 0}, "mean_difference": -20.5, "mean_absolute_difference_as_percent_of_the_mean_size": 100.5, "mean_absolute_difference_in_changes_between_members_as_percent_of_their_mean_size": 19.2}}}, {"quantity": "the tetragonal (P4₂/nmc) phase's energy over that of the polar phase in the film's named orientation, in meV per formula unit", "methods_and_checks": ["DFT, from structures that the learned potential PET-MAD proposed. Each semilocal functional has its own relaxations, and any other method is a single point on those of r²SCAN+rVV10. A film is a bulk cell, strained from its own composition's stress-free polar phase. This phase takes its lowest orientation on that plane in r²SCAN+rVV10, while the polar one that it's set against isn't turned. The other methods mostly keep that orientation, which needn't be their lowest. The nearest checks against measurements follow, for r²SCAN+rVV10. The tetragonal phase's energy over the monoclinic's at 0 K, against the heats of that change in hot HfO2 and ZrO2: 28% too high on 2 values (mark 30%); the change is 98% off. This missed our marks. Whether the dopants with which one lab found a high remanent polarisation (Y, La, Sr, Ba, Nd, Sm and Er) favour polar over monoclinic HfO2, at 6.25%, more than those with a low one (Al, Ga, In, Mg, Co and Ni): 42 of 42 pairs go the right way. This met our marks. The order within either group wasn't tested. Which way HfO2's phases move with more Y, Sr, Ba, Mg or Ce, against experiment: 5 of 6 go the right way. This met our marks. The wrong one is Mg's."], "members": [{"member": "n = 0 (Zr32O64)", "r²SCAN+rVV10": 32.5, "r²SCAN": 34.5, "PBEsol": 32.9, "LDA": 22.7, "HSE06": 37.0, "RPA@r²SCAN": 35.2}, {"member": "n = 2 (Zr30Ge2O64)", "note": "Its own record lists a doubt. Of the Hf and Zr that could have eight bonds in the tetragonal cell, fewer keep them in r²SCAN (53%) than in r²SCAN+rVV10 (80%). So that cell has distorted there, and part of the difference between the functionals is one of structure.", "r²SCAN+rVV10": -11.5, "PBEsol": -6.1, "LDA": -16.4, "HSE06": -8.3}]}, {"quantity": "the best-oriented polar phase's energy over that of the polar phase in the film's named orientation, in meV per formula unit", "methods_and_checks": ["DFT, from structures that the learned potential PET-MAD proposed. Each semilocal functional has its own relaxations, and any other method is a single point on those of r²SCAN+rVV10. A film is a bulk cell, strained from its own composition's stress-free polar phase. This phase takes its lowest orientation on that plane in r²SCAN+rVV10, while the polar one that it's set against isn't turned. The other methods mostly keep that orientation, which needn't be their lowest. The nearest checks against measurements follow, for r²SCAN+rVV10. The tetragonal phase's energy over the monoclinic's at 0 K, against the heats of that change in hot HfO2 and ZrO2: 28% too high on 2 values (mark 30%); the change is 98% off. This missed our marks. Whether the dopants with which one lab found a high remanent polarisation (Y, La, Sr, Ba, Nd, Sm and Er) favour polar over monoclinic HfO2, at 6.25%, more than those with a low one (Al, Ga, In, Mg, Co and Ni): 42 of 42 pairs go the right way. This met our marks. The order within either group wasn't tested. Which way HfO2's phases move with more Y, Sr, Ba, Mg or Ce, against experiment: 5 of 6 go the right way. This met our marks. The wrong one is Mg's."], "members": [{"member": "n = 0 (Zr32O64)", "r²SCAN+rVV10": 0.0, "r²SCAN": 0.0, "PBEsol": 0.0, "LDA": 0.0, "HSE06": 0.0, "RPA@r²SCAN": 0.0}, {"member": "n = 2 (Zr30Ge2O64)", "r²SCAN+rVV10": 0.0, "r²SCAN": 0.0, "PBEsol": 0.0, "LDA": 0.0, "HSE06": 0.0}], "agreement": {"margin": 2.0, "all methods": {"on_each_member's_sign": {"agree": 0, "disagree": 0, "too_close_to_tell": 2}, "on_each_pair's_order": {"agree": 0, "disagree": 0, "too_close_to_tell": 1}}, "r²SCAN against r²SCAN+rVV10": {"on_each_member's_sign": {"agree": 0, "disagree": 0, "too_close_to_tell": 2}, "on_each_pair's_order": {"agree": 0, "disagree": 0, "too_close_to_tell": 1}, "mean_difference": 0.0, "mean_absolute_difference_as_percent_of_the_mean_size": null, "mean_absolute_difference_in_changes_between_members_as_percent_of_their_mean_size": null}, "PBEsol against r²SCAN+rVV10": {"on_each_member's_sign": {"agree": 0, "disagree": 0, "too_close_to_tell": 2}, "on_each_pair's_order": {"agree": 0, "disagree": 0, "too_close_to_tell": 1}, "mean_difference": 0.0, "mean_absolute_difference_as_percent_of_the_mean_size": null, "mean_absolute_difference_in_changes_between_members_as_percent_of_their_mean_size": null}, "LDA against r²SCAN+rVV10": {"on_each_member's_sign": {"agree": 0, "disagree": 0, "too_close_to_tell": 2}, "on_each_pair's_order": {"agree": 0, "disagree": 0, "too_close_to_tell": 1}, "mean_difference": 0.0, "mean_absolute_difference_as_percent_of_the_mean_size": null, "mean_absolute_difference_in_changes_between_members_as_percent_of_their_mean_size": null}, "HSE06 against r²SCAN+rVV10": {"on_each_member's_sign": {"agree": 0, "disagree": 0, "too_close_to_tell": 2}, "on_each_pair's_order": {"agree": 0, "disagree": 0, "too_close_to_tell": 1}, "mean_difference": 0.0, "mean_absolute_difference_as_percent_of_the_mean_size": null, "mean_absolute_difference_in_changes_between_members_as_percent_of_their_mean_size": null}}}, {"quantity": "the polar phase's gap, in eV", "methods_and_checks": ["DFT, from structures that the learned potential PET-MAD proposed. Each semilocal functional has its own relaxations, and any other method is a single point on those of r²SCAN+rVV10. A film is a bulk cell, strained from its own composition's stress-free polar phase. The gap counts a defect's level. The nearest checks against measurements follow. The HSE06 gap, against a film of Hf0.5Zr0.5O2: 6% too high on 1 value (mark 10%). This met our marks."], "members": [{"member": "n = 0 (Zr32O64)", "r²SCAN+rVV10": 4.4, "r²SCAN": 4.4, "PBEsol": 3.87, "LDA": 3.9, "HSE06": 5.52, "G₀W₀@r²SCAN": 5.76}, {"member": "n = 2 (Zr30Ge2O64)", "r²SCAN+rVV10": 4.3, "r²SCAN": 4.33, "PBEsol": 3.67, "LDA": 3.68, "HSE06": 5.44}], "agreement": {"margin": 0.03, "all methods": {"on_each_member's_sign": {"agree": 2, "disagree": 0}, "on_each_pair's_order": {"agree": 1, "disagree": 0}}, "r²SCAN against r²SCAN+rVV10": {"on_each_member's_sign": {"agree": 2, "disagree": 0}, "on_each_pair's_order": {"agree": 1, "disagree": 0}, "mean_difference": 0.015, "mean_absolute_difference_as_percent_of_the_mean_size": 0.3, "mean_absolute_difference_in_changes_between_members_as_percent_of_their_mean_size": 30.0}, "PBEsol against r²SCAN+rVV10": {"on_each_member's_sign": {"agree": 2, "disagree": 0}, "on_each_pair's_order": {"agree": 1, "disagree": 0}, "mean_difference": -0.58, "mean_absolute_difference_as_percent_of_the_mean_size": 13.3, "mean_absolute_difference_in_changes_between_members_as_percent_of_their_mean_size": 100.0}, "LDA against r²SCAN+rVV10": {"on_each_member's_sign": {"agree": 2, "disagree": 0}, "on_each_pair's_order": {"agree": 1, "disagree": 0}, "mean_difference": -0.56, "mean_absolute_difference_as_percent_of_the_mean_size": 12.9, "mean_absolute_difference_in_changes_between_members_as_percent_of_their_mean_size": 120.0}, "HSE06 against r²SCAN+rVV10": {"on_each_member's_sign": {"agree": 2, "disagree": 0}, "on_each_pair's_order": {"agree": 1, "disagree": 0}, "mean_difference": 1.13, "mean_absolute_difference_as_percent_of_the_mean_size": 26.0, "mean_absolute_difference_in_changes_between_members_as_percent_of_their_mean_size": 20.0}}}, {"quantity": "the barrier to uniform reversal by the tetragonal structure, in meV per formula unit", "methods_and_checks": ["DFT, from structures that the learned potential PET-MAD proposed. Each semilocal functional has its own relaxations, and any other method is a single point on those of r²SCAN+rVV10. A film is a bulk cell, strained from its own composition's stress-free polar phase. A barrier is its top over the starting state, so it leaves out the larger climb from any lower structure on the way. Barriers have no measured values. The nearest checks against measurements follow, for r²SCAN+rVV10. The steepest slope of a uniform reversal's energy against its polarisation, on the route where it's least, against the coercive fields along c of (111) HfO2 films with Ce, Y or Zr: 7.7 times as large on 5 values (mark 50%). This missed our marks. Films switch by nuclei and moving walls."], "members": [{"member": "n = 0 (Zr32O64)", "r²SCAN+rVV10": 44.1, "r²SCAN": 42.4, "PBEsol": 43.7, "LDA": 42.1, "HSE06": 42.5, "RPA@r²SCAN": 48.1}, {"member": "n = 2 (Zr30Ge2O64)", "r²SCAN+rVV10": 21.7, "r²SCAN": 20.0, "PBEsol": 23.3, "LDA": 22.7, "HSE06": 18.6}], "agreement": {"margin": 2.0, "all methods": {"on_each_member's_sign": {"agree": 2, "disagree": 0}, "on_each_pair's_order": {"agree": 1, "disagree": 0}}, "r²SCAN against r²SCAN+rVV10": {"on_each_member's_sign": {"agree": 2, "disagree": 0}, "on_each_pair's_order": {"agree": 1, "disagree": 0}, "mean_difference": -1.7, "mean_absolute_difference_as_percent_of_the_mean_size": 5.2, "mean_absolute_difference_in_changes_between_members_as_percent_of_their_mean_size": 0.0}, "PBEsol against r²SCAN+rVV10": {"on_each_member's_sign": {"agree": 2, "disagree": 0}, "on_each_pair's_order": {"agree": 1, "disagree": 0}, "mean_difference": 0.6, "mean_absolute_difference_as_percent_of_the_mean_size": 3.0, "mean_absolute_difference_in_changes_between_members_as_percent_of_their_mean_size": 8.9}, "LDA against r²SCAN+rVV10": {"on_each_member's_sign": {"agree": 2, "disagree": 0}, "on_each_pair's_order": {"agree": 1, "disagree": 0}, "mean_difference": -0.5, "mean_absolute_difference_as_percent_of_the_mean_size": 4.6, "mean_absolute_difference_in_changes_between_members_as_percent_of_their_mean_size": 13.4}, "HSE06 against r²SCAN+rVV10": {"on_each_member's_sign": {"agree": 2, "disagree": 0}, "on_each_pair's_order": {"agree": 1, "disagree": 0}, "mean_difference": -2.35, "mean_absolute_difference_as_percent_of_the_mean_size": 7.1, "mean_absolute_difference_in_changes_between_members_as_percent_of_their_mean_size": 6.7}}}, {"quantity": "the barrier to uniform reversal across the cation planes, in meV per formula unit", "methods_and_checks": ["DFT, from structures that the learned potential PET-MAD proposed. Each semilocal functional has its own relaxations, and any other method is a single point on those of r²SCAN+rVV10. A film is a bulk cell, strained from its own composition's stress-free polar phase. A barrier is its top over the starting state, so it leaves out the larger climb from any lower structure on the way. Barriers have no measured values. The nearest checks against measurements follow, for r²SCAN+rVV10. The steepest slope of a uniform reversal's energy against its polarisation, on the route where it's least, against the coercive fields along c of (111) HfO2 films with Ce, Y or Zr: 7.7 times as large on 5 values (mark 50%). This missed our marks. Films switch by nuclei and moving walls."], "members": [{"member": "n = 0 (Zr32O64)", "r²SCAN+rVV10": 131.6, "r²SCAN": 145.5, "PBEsol": 137.2, "LDA": 133.0, "HSE06": 166.8, "RPA@r²SCAN": 146.4}, {"member": "n = 2 (Zr30Ge2O64)", "r²SCAN+rVV10": 150.7, "r²SCAN": 171.5, "PBEsol": 149.4, "LDA": 138.4, "HSE06": 194.4}], "agreement": {"margin": 2.0, "all methods": {"on_each_member's_sign": {"agree": 2, "disagree": 0}, "on_each_pair's_order": {"agree": 1, "disagree": 0}}, "r²SCAN against r²SCAN+rVV10": {"on_each_member's_sign": {"agree": 2, "disagree": 0}, "on_each_pair's_order": {"agree": 1, "disagree": 0}, "mean_difference": 17.4, "mean_absolute_difference_as_percent_of_the_mean_size": 12.3, "mean_absolute_difference_in_changes_between_members_as_percent_of_their_mean_size": 36.1}, "PBEsol against r²SCAN+rVV10": {"on_each_member's_sign": {"agree": 2, "disagree": 0}, "on_each_pair's_order": {"agree": 1, "disagree": 0}, "mean_difference": 2.15, "mean_absolute_difference_as_percent_of_the_mean_size": 2.4, "mean_absolute_difference_in_changes_between_members_as_percent_of_their_mean_size": 36.1}, "LDA against r²SCAN+rVV10": {"on_each_member's_sign": {"agree": 2, "disagree": 0}, "on_each_pair's_order": {"agree": 1, "disagree": 0}, "mean_difference": -5.45, "mean_absolute_difference_as_percent_of_the_mean_size": 4.9, "mean_absolute_difference_in_changes_between_members_as_percent_of_their_mean_size": 71.7}, "HSE06 against r²SCAN+rVV10": {"on_each_member's_sign": {"agree": 2, "disagree": 0}, "on_each_pair's_order": {"agree": 1, "disagree": 0}, "mean_difference": 39.5, "mean_absolute_difference_as_percent_of_the_mean_size": 27.9, "mean_absolute_difference_in_changes_between_members_as_percent_of_their_mean_size": 44.5}}}, {"quantity": "the barrier on the lowest free path found, in meV per formula unit", "methods_and_checks": ["DFT, from structures that the learned potential PET-MAD proposed. Each semilocal functional has its own relaxations, and any other method is a single point on those of r²SCAN+rVV10. A film is a bulk cell, strained from its own composition's stress-free polar phase. A barrier is its top over the starting state, so it leaves out the larger climb from any lower structure on the way. On a free path the rows of atoms needn't reverse in step, so its barrier depends on the cell's size. The main method is r²SCAN+rVV10. The other methods have only the saddle that is highest in the main one. Barriers have no measured values. The nearest checks against measurements follow, for r²SCAN+rVV10. The steepest slope of a uniform reversal's energy against its polarisation, on the route where it's least, against the coercive fields along c of (111) HfO2 films with Ce, Y or Zr: 7.7 times as large on 5 values (mark 50%). This missed our marks. Films switch by nuclei and moving walls."], "members": [{"member": "n = 0 (Zr32O64)", "r²SCAN+rVV10": 33.6, "r²SCAN": 34.6, "PBEsol": 30.7, "LDA": 32.9, "HSE06": 37.9}, {"member": "n = 2 (Zr30Ge2O64)", "r²SCAN+rVV10": 6.5, "r²SCAN": 6.0, "PBEsol": 9.4, "LDA": 7.4, "HSE06": 5.7}], "agreement": {"margin": 2.0, "all methods": {"on_each_member's_sign": {"agree": 2, "disagree": 0}, "on_each_pair's_order": {"agree": 1, "disagree": 0}}, "r²SCAN against r²SCAN+rVV10": {"on_each_member's_sign": {"agree": 2, "disagree": 0}, "on_each_pair's_order": {"agree": 1, "disagree": 0}, "mean_difference": 0.25, "mean_absolute_difference_as_percent_of_the_mean_size": 3.7, "mean_absolute_difference_in_changes_between_members_as_percent_of_their_mean_size": 5.5}, "PBEsol against r²SCAN+rVV10": {"on_each_member's_sign": {"agree": 2, "disagree": 0}, "on_each_pair's_order": {"agree": 1, "disagree": 0}, "mean_difference": 0.0, "mean_absolute_difference_as_percent_of_the_mean_size": 14.5, "mean_absolute_difference_in_changes_between_members_as_percent_of_their_mean_size": 21.4}, "LDA against r²SCAN+rVV10": {"on_each_member's_sign": {"agree": 2, "disagree": 0}, "on_each_pair's_order": {"agree": 1, "disagree": 0}, "mean_difference": 0.1, "mean_absolute_difference_as_percent_of_the_mean_size": 4.0, "mean_absolute_difference_in_changes_between_members_as_percent_of_their_mean_size": 5.9}, "HSE06 against r²SCAN+rVV10": {"on_each_member's_sign": {"agree": 2, "disagree": 0}, "on_each_pair's_order": {"agree": 1, "disagree": 0}, "mean_difference": 1.75, "mean_absolute_difference_as_percent_of_the_mean_size": 12.7, "mean_absolute_difference_in_changes_between_members_as_percent_of_their_mean_size": 18.8}}}, {"quantity": "the polarisation that reverses by the tetragonal structure, in μC/cm²", "methods_and_checks": ["DFT, from structures that the learned potential PET-MAD proposed. Each semilocal functional has its own relaxations, and any other method is a single point on those of r²SCAN+rVV10. A film is a bulk cell, strained from its own composition's stress-free polar phase. The nearest checks against measurements follow, for r²SCAN+rVV10. The polarisation by the tetragonal route, against spontaneous ones inferred from Y-doped HfO2 films: 12% off on 3 values (mark 20%). This met our marks. That polarisation, against √3 times the remanent one of (111) HfO2 films with Ce, Y or Zr: 2.1 times as large on 5 values (mark 20%); the changes are 46% off; 2 of 2 go the right way. This missed our marks. A remanent value counts only the part of a film that is polar and switches."], "members": [{"member": "n = 0 (Zr32O64)", "r²SCAN+rVV10": 53.7, "r²SCAN": 51.7, "PBEsol": 54.5, "LDA": 56.4}, {"member": "n = 2 (Zr30Ge2O64)", "r²SCAN+rVV10": 43.4, "r²SCAN": 40.6, "PBEsol": 45.0, "LDA": 47.8}], "agreement": {"margin": 0.3, "all methods": {"on_each_member's_sign": {"agree": 2, "disagree": 0}, "on_each_pair's_order": {"agree": 1, "disagree": 0}}, "r²SCAN against r²SCAN+rVV10": {"on_each_member's_sign": {"agree": 2, "disagree": 0}, "on_each_pair's_order": {"agree": 1, "disagree": 0}, "mean_difference": -2.4, "mean_absolute_difference_as_percent_of_the_mean_size": 4.9, "mean_absolute_difference_in_changes_between_members_as_percent_of_their_mean_size": 7.8}, "PBEsol against r²SCAN+rVV10": {"on_each_member's_sign": {"agree": 2, "disagree": 0}, "on_each_pair's_order": {"agree": 1, "disagree": 0}, "mean_difference": 1.2, "mean_absolute_difference_as_percent_of_the_mean_size": 2.5, "mean_absolute_difference_in_changes_between_members_as_percent_of_their_mean_size": 7.8}, "LDA against r²SCAN+rVV10": {"on_each_member's_sign": {"agree": 2, "disagree": 0}, "on_each_pair's_order": {"agree": 1, "disagree": 0}, "mean_difference": 3.55, "mean_absolute_difference_as_percent_of_the_mean_size": 7.3, "mean_absolute_difference_in_changes_between_members_as_percent_of_their_mean_size": 16.5}}}, {"quantity": "the polarisation that reverses across the cation planes, in μC/cm²", "methods_and_checks": ["DFT, from structures that the learned potential PET-MAD proposed. Each semilocal functional has its own relaxations, and any other method is a single point on those of r²SCAN+rVV10. A film is a bulk cell, strained from its own composition's stress-free polar phase. The nearest checks against measurements follow, for r²SCAN+rVV10. The polarisation by the tetragonal route, against spontaneous ones inferred from Y-doped HfO2 films: 12% off on 3 values (mark 20%). This met our marks. That polarisation, against √3 times the remanent one of (111) HfO2 films with Ce, Y or Zr: 2.1 times as large on 5 values (mark 20%); the changes are 46% off; 2 of 2 go the right way. This missed our marks. A remanent value counts only the part of a film that is polar and switches."], "members": [{"member": "n = 0 (Zr32O64)", "r²SCAN+rVV10": 66.4, "r²SCAN": 67.8, "PBEsol": 66.2, "LDA": 66.1}, {"member": "n = 2 (Zr30Ge2O64)", "r²SCAN+rVV10": 77.2, "r²SCAN": 79.3, "PBEsol": 76.1, "LDA": 75.4}], "agreement": {"margin": 0.3, "all methods": {"on_each_member's_sign": {"agree": 2, "disagree": 0}, "on_each_pair's_order": {"agree": 1, "disagree": 0}}, "r²SCAN against r²SCAN+rVV10": {"on_each_member's_sign": {"agree": 2, "disagree": 0}, "on_each_pair's_order": {"agree": 1, "disagree": 0}, "mean_difference": 1.75, "mean_absolute_difference_as_percent_of_the_mean_size": 2.4, "mean_absolute_difference_in_changes_between_members_as_percent_of_their_mean_size": 6.5}, "PBEsol against r²SCAN+rVV10": {"on_each_member's_sign": {"agree": 2, "disagree": 0}, "on_each_pair's_order": {"agree": 1, "disagree": 0}, "mean_difference": -0.65, "mean_absolute_difference_as_percent_of_the_mean_size": 0.9, "mean_absolute_difference_in_changes_between_members_as_percent_of_their_mean_size": 8.3}, "LDA against r²SCAN+rVV10": {"on_each_member's_sign": {"agree": 2, "disagree": 0}, "on_each_pair's_order": {"agree": 1, "disagree": 0}, "mean_difference": -1.05, "mean_absolute_difference_as_percent_of_the_mean_size": 1.5, "mean_absolute_difference_in_changes_between_members_as_percent_of_their_mean_size": 13.9}}}]}